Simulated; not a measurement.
{"formula": "Fe4Pd7Pt", "space_group": "P-1", "property": "plasma frequency and Fermi velocity", "method": {"name": "r²SCAN", "program": "The DFT code and BoltzTraP2 26.3.1", "known_error": "In our tests on 28 metals, its plasma frequencies missed the measured ones by 13% in the median and were mostly too high, most of all in the magnets Fe and FeSn, at 1.7 and 2.6 times the measured."}, "notes": ["BoltzTraP2 interpolated the bands from 14860 irreducible k-points. The sums over the Fermi surface are at 300 K, without spin–orbit coupling. The plasma frequency is Drude's, unscreened. All electrons are taken to have one mean free path λ, which isn't calculated. Correlations that make electrons heavier are left out.", "These are the figures of the magnetic order that is given, and can change much with that order.", "The remaining notes are on the crystal's structure and ground state.", "r²SCAN puts the magnetic metals Cr, Fe and Co too low in energy beside many of their compounds, so one that has been made can seem unstable, most of all where that element is among its competing phases.", "r²SCAN can give a metal moments that are too large, or that the real one lacks, and can choose the wrong order."], "structure": {"cell": {"a": 4.764, "b": 5.43, "c": 7.132, "alpha": 102.18, "beta": 108.3, "gamma": 89.16}, "sites": [["Fe", "2i", 0.1854, 0.9166, 0.6724], ["Fe", "2i", 0.332, 0.3439, 0.3316], ["Pd", "1a", 0, 0, 0], ["Pd", "2i", 0.1704, 0.4083, 0.6528], ["Pd", "2i", 0.319, 0.8437, 0.342], ["Pd", "2i", 0.4997, 0.2495, 0.0052], ["Pt", "1c", 0, 0.5, 0]], "relaxed_in": "r²SCAN", "starting_structure": "a calculated one from the Alexandria database"}, "values": {"plasma_frequency_eV": 4.82, "rms_fermi_velocity_1e5_m_per_s": 4.34, "resistivity_times_mean_free_path_1e-16_ohm_m2": 12.7, "lowest_plasma_frequency_eV": 4.28, "highest_plasma_frequency_eV": 5.16, "resistivity_times_mean_free_path_along_best_axis_1e-16_ohm_m2": 10.8, "resistivity_times_mean_free_path_along_worst_axis_1e-16_ohm_m2": 16.8, "spin_polarisation_of_current_percent": 65}, "ground_state": {"method": "r²SCAN", "program": "dft", "energy_above_hull_meV_per_atom": 63, "magnetic_order": "ferromagnetic"}, "notes_on_the_results": {"notes": ["The plasma frequency is 5.16 eV at 23° from [110], 4.97 at 23° from [1−10] and 4.28 at 23° from c, with a root mean square of 4.82.", "The resistivity times λ is 10.8 × 10⁻¹⁶ Ω m² at 19° from [110], 11.9 at 18° from [1−10] and 16.8 at 13° from c, with a harmonic mean of 12.7.", "The mean plasma frequency is 4.38 eV for the majority spin and 2.02 eV for the minority spin, which add in squares. In these sums the two spins have 0.13 and 0.54 states per eV and atom, with root-mean-square velocities of 8.79 and 2.03 × 10⁵ m/s. With one relaxation time, the current's spin polarisation is 65%, in favour of the majority spin."]}, "run_times": {"this_property": ["r²SCAN single point with band energies, 81 runs (12 atoms, 540 k-points, spin-polarised): from 36 s (bands at 160 k-points) to 3.4 min (bands at 316 k-points) on 16 vCPUs, summing to 1.7 h.", "BoltzTraP2, band interpolation and Boltzmann transport, 3 runs (12 atoms): from 26 s (18 bands, 242 irreducible k-points) to 42 s (19 bands, 1,850 irreducible k-points) on 4 vCPUs (Intel Xeon), summing to 99 s.", "BoltzTraP2, band interpolation and Boltzmann transport, 2 runs (12 atoms, 19 bands): 78 s (5,186 irreducible k-points) and 10 min (14,860 irreducible k-points) on 32 vCPUs (AMD EPYC).", "Together these used 34 vCPU-hours."]}}